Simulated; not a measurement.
{"series": "Core levels after a step on hydroxylated α-Al₂O₃(0001), with 15.3 bridging OH per nm²: InMe₃ loses one Me after another, the first as it arrives from the gas", "what_changes": "the number of ligands already lost", "about": "These values are gathered from the members' own records, and the series may have further members that aren't given here. A pair of members is compared in the methods that have both. The methods disagree on it if two put it in opposite orders, each by more than any stated margin, and it's otherwise too close to tell if one is within that margin. Signs are counted likewise. A percentage is null where the mean size is within the margin. Agreement between methods doesn't show that they're right.", "quantities": [{"quantity": "In 3d5/2 binding energy from the clean face's vacuum level, in eV", "methods_and_checks": ["Plane-wave PAW DFT in VASP 6.6.1, as the difference of total energies with and without a core hole, corrected on a surface for the hole's periodic images. Each functional takes the same structure, which r²SCAN+rVV10 in our DFT code relaxed, mostly from a learned potential's proposal. Each element's binding energies are tied to one measured line, so the functionals' agreement on their size shows little, and it's their changes between members that test them. The runs have a frozen core, and on our test molecules r²SCAN's 2p shifts of Al, Si, P and S were on average 6 to 7% larger than all-electron PySCF's, by up to 0.6 eV, and some metals' were off by as large a share or more. A small shift whose initial- and final-state parts nearly cancel can be off by a larger one. A member with unlike atoms of an element gives the sort that its note names. Unless the quantity names an element, that atom can be of another element from one member to the next, as the one that binds comes first. Outside metals each face has its own zero, its vacuum level, so a change of binding energy between faces includes that of their potentials, and spectra wouldn't show it as it stands. Members can differ in their site and coverage, and their own records have the known errors."], "members": [{"member": "0", "note": "3d5/2 of In in C2H6In, bonded to 2 C, and to 2 O of the surface; its sort is unchecked against measurements", "r²SCAN": 448.8, "HSE06": 448.81, "PBEsol": 448.75}, {"member": "1", "note": "3d5/2 of In in CH3In, bonded to C, and to 3 O of the surface; its sort is unchecked against measurements", "r²SCAN": 448.58, "HSE06": 448.6, "PBEsol": 448.55}], "agreement": {"margin": 0.1, "all methods": {"on_each_member's_sign": {"agree": 2, "disagree": 0}, "on_each_pair's_order": {"agree": 1, "disagree": 0}}, "HSE06 against r²SCAN": {"on_each_member's_sign": {"agree": 2, "disagree": 0}, "on_each_pair's_order": {"agree": 1, "disagree": 0}, "mean_difference": 0.015, "mean_absolute_difference_as_percent_of_the_mean_size": 0.0, "mean_absolute_difference_in_changes_between_members_as_percent_of_their_mean_size": 4.5}, "PBEsol against r²SCAN": {"on_each_member's_sign": {"agree": 2, "disagree": 0}, "on_each_pair's_order": {"agree": 1, "disagree": 0}, "mean_difference": -0.04, "mean_absolute_difference_as_percent_of_the_mean_size": 0.0, "mean_absolute_difference_in_changes_between_members_as_percent_of_their_mean_size": 9.1}}}, {"quantity": "C 1s binding energy from the clean face's vacuum level, in eV", "methods_and_checks": ["Plane-wave PAW DFT in VASP 6.6.1, as the difference of total energies with and without a core hole, corrected on a surface for the hole's periodic images. Each functional takes the same structure, which r²SCAN+rVV10 in our DFT code relaxed, mostly from a learned potential's proposal. Each element's binding energies are tied to one measured line, so the functionals' agreement on their size shows little, and it's their changes between members that test them. The runs have a frozen core, and on our test molecules r²SCAN's 2p shifts of Al, Si, P and S were on average 6 to 7% larger than all-electron PySCF's, by up to 0.6 eV, and some metals' were off by as large a share or more. A small shift whose initial- and final-state parts nearly cancel can be off by a larger one. A member with unlike atoms of an element gives the sort that its note names. Unless the quantity names an element, that atom can be of another element from one member to the next, as the one that binds comes first. Outside metals each face has its own zero, its vacuum level, so a change of binding energy between faces includes that of their potentials, and spectra wouldn't show it as it stands. Members can differ in their site and coverage, and their own records have the known errors."], "members": [{"member": "0", "note": "1s of C in C2H6In, bonded to 3 H and In; its sort is unchecked against measurements", "r²SCAN": 288.18, "HSE06": 288.22, "PBEsol": 288.28}, {"member": "1", "note": "1s of C in CH3In, bonded to 3 H and In; its sort is unchecked against measurements", "r²SCAN": 288.56, "HSE06": 288.62, "PBEsol": 288.64}], "agreement": {"margin": 0.1, "all methods": {"on_each_member's_sign": {"agree": 2, "disagree": 0}, "on_each_pair's_order": {"agree": 1, "disagree": 0}}, "HSE06 against r²SCAN": {"on_each_member's_sign": {"agree": 2, "disagree": 0}, "on_each_pair's_order": {"agree": 1, "disagree": 0}, "mean_difference": 0.05, "mean_absolute_difference_as_percent_of_the_mean_size": 0.0, "mean_absolute_difference_in_changes_between_members_as_percent_of_their_mean_size": 5.3}, "PBEsol against r²SCAN": {"on_each_member's_sign": {"agree": 2, "disagree": 0}, "on_each_pair's_order": {"agree": 1, "disagree": 0}, "mean_difference": 0.09, "mean_absolute_difference_as_percent_of_the_mean_size": 0.0, "mean_absolute_difference_in_changes_between_members_as_percent_of_their_mean_size": 5.3}}}, {"quantity": "shift from the substrate's own line, of a surface atom that the species has changed, in eV", "methods_and_checks": ["Plane-wave PAW DFT in VASP 6.6.1, as the difference of total energies with and without a core hole, corrected on a surface for the hole's periodic images. Each functional takes the same structure, which r²SCAN+rVV10 in our DFT code relaxed, mostly from a learned potential's proposal. Each element's binding energies are tied to one measured line, so the functionals' agreement on their size shows little, and it's their changes between members that test them. The runs have a frozen core, and on our test molecules r²SCAN's 2p shifts of Al, Si, P and S were on average 6 to 7% larger than all-electron PySCF's, by up to 0.6 eV, and some metals' were off by as large a share or more. A small shift whose initial- and final-state parts nearly cancel can be off by a larger one. A member with unlike atoms of an element gives the sort that its note names. Unless the quantity names an element, that atom can be of another element from one member to the next, as the one that binds comes first. Outside metals each face has its own zero, its vacuum level, so a change of binding energy between faces includes that of their potentials, and spectra wouldn't show it as it stands. Members can differ in their site and coverage, and their own records have the known errors."], "members": [{"member": "0", "note": "1s of surface O bonded to 2 Al, and to In of the species; its sort is unchecked against measurements", "r²SCAN": -0.64, "HSE06": -0.62, "PBEsol": -0.58}, {"member": "1", "note": "1s of surface O bonded to 2 Al, and to In of the species; its sort is unchecked against measurements", "r²SCAN": -0.65, "HSE06": -0.63, "PBEsol": -0.6}], "agreement": {"margin": 0.1, "all methods": {"on_each_member's_sign": {"agree": 2, "disagree": 0}, "on_each_pair's_order": {"agree": 0, "disagree": 0, "too_close_to_tell": 1}}, "HSE06 against r²SCAN": {"on_each_member's_sign": {"agree": 2, "disagree": 0}, "on_each_pair's_order": {"agree": 0, "disagree": 0, "too_close_to_tell": 1}, "mean_difference": 0.02, "mean_absolute_difference_as_percent_of_the_mean_size": 3.1, "mean_absolute_difference_in_changes_between_members_as_percent_of_their_mean_size": null}, "PBEsol against r²SCAN": {"on_each_member's_sign": {"agree": 2, "disagree": 0}, "on_each_pair's_order": {"agree": 0, "disagree": 0, "too_close_to_tell": 1}, "mean_difference": 0.055, "mean_absolute_difference_as_percent_of_the_mean_size": 8.5, "mean_absolute_difference_in_changes_between_members_as_percent_of_their_mean_size": null}}}]}